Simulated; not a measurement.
{"formula": "Ti5Pd3", "space_group": "P4/mmm", "property": "orbital make-up of the electronic states", "method": {"name": "r²SCAN, with Löwdin's projections of the states", "program": "our DFT code", "known_error": "In our tests on 61 crystals, our DFT code and VASP agreed within 0.05 eV on a centre and 1 point on a share nine times in ten, but another choice of orbitals often changes a share by 10 to 60% of itself, and typically moves a centre by 0.1 eV, or by 0.3 for an early metal's d and 0.7 for a metal's p."}, "notes": ["Our DFT code projects the states on free atoms' orbitals, made orthogonal by Löwdin's method, and our own script averages over energy, so counts and shares are approximate.", "A shell's centre is the mean energy of the middle 80% of its filled states, over all its element's atoms, and its marks are the means around their 10% and 90% points. Its count includes its share of the bonds, so a formally empty shell has one too.", "Energies are from the Fermi level, and states are counted down to −12 eV, or −17 for Ti 3d. A shell may have gaps between its marks, so its centre is a mean and needn't be a level. Weight in a distant band can pull a mark far out, and the centre too.", "Densities of states are of both spins, and are converged to about 5%, except beside narrow peaks and in dips. Those at the Fermi level are averaged over about 0.1 eV, so beside a steep edge they take in its tail.", "The rest of the states lies in shells that aren't named, such as most elements' outer s, or in no orbital, as between the atoms. Most metals' empty p shells aren't projected on, so their neighbours' counts and shares take in part of that weight.", "The remaining notes are on the crystal's structure and ground state.", "r²SCAN can give a metal moments that are too large, or that the real one lacks, and can choose the wrong order."], "caution": "The crystal's structure or ground state is in some doubt; see the notes after the results.", "values": {"filled_shells": {"Ti 3d": {"electrons_per_atom": 2.9, "centre_eV": -1.47, "lower_mark_eV": -4.2, "upper_mark_eV": -0.3}, "Pd 4d": {"electrons_per_atom": 9.2, "centre_eV": -3.84, "lower_mark_eV": -4.9, "upper_mark_eV": -2.3}}, "states_at_the_fermi_level_per_eV_per_atom": 0.64, "mean_states_per_eV_per_atom_in_ranges_from_the_fermi_level": {"−1.5 to 0 eV": 1.03, "−0.3 to 0 eV": 0.8, "0 to 0.3 eV": 0.67, "0 to 1.5 eV": 1.23}, "shares_at_the_fermi_level_percent": {"Ti 3d": 66, "Pd 4d": 14, "the rest": 20}, "states_at_the_fermi_level_per_eV_per_atom_of_its_element": {"Ti 3d": 0.67, "Pd 4d": 0.25}}, "structure": {"cell": {"a": 2.931, "c": 14.787}, "sites": [["Ti", "1a", 0, 0, 0], ["Ti", "2g", 0, 0, 0.2479], ["Ti", "2h", 0.5, 0.5, 0.3748], ["Pd", "1b", 0, 0, 0.5], ["Pd", "2h", 0.5, 0.5, 0.1281]], "relaxed_in": "r²SCAN", "starting_structure": "a calculated one from the Alexandria database"}, "ground_state": {"method": "r²SCAN", "program": "our DFT code", "energy_above_hull_meV_per_atom": 16, "magnetic_order": "antiferromagnetic", "kind_of_order_is_decided_in_this_method": false}, "notes_on_the_results": {"notes": ["Within 1.5 eV of the Fermi level the density of states, per eV and atom and averaged over about 0.1 eV, is highest (1.93) at +1.35 eV. Within 1.5 eV of the Fermi level it is lowest (0.52) at the lower end of that range.", "The remaining notes are on the crystal's structure and ground state.", "The magnetic order is undecided, since the lowest states are too close to rank with confidence.", "In its magnetic order, a distortion shifts atoms by up to 0.05 Å, which is averaged out in the structure that is given."]}, "run_times": {"this_property": ["Our DFT code, r²SCAN single point with density of states (32 atoms, 192 k-points, 792-point k-mesh for the density of states, spin-polarised): 5.4 min on 16 vCPUs (AMD EPYC)."]}}